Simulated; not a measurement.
{"material": "amorphous HfSiO₄", "defect": "Gd in place of Hf", "method": "These results are calculated by density functional theory, in the hybrid HSE06 unless a key names another functional. The film is modelled by 6 periodic cells, with no surface, which were chosen from 8 for a low energy, a wide gap and few dangling bonds. First the learned potential PET-MAD-S 1.6 quenched them from the melt at about 70 K/ps, with springs to keep hot anions from pairing. r²SCAN then aged each by keeping whichever of over 100 local disturbances lowered it, and r²SCAN+rVV10 relaxed it to zero stress. Plain r²SCAN then relaxed its atoms once more. Each site is a random Hf atom of a cell. The film only relaxes about the defect, and isn't melted or annealed with it, so an impurity that was there during growth may be bonded otherwise. Our plane-wave PAW DFT code relaxed each charge at fixed volume and spin, first in r²SCAN (500 eV) from distorted starts and from the neighbouring charges' structures, and then in HSE06 (450 eV) from the best of those, at Γ. Spin–orbit coupling and zero-point motion are left out. Charged cells have Kumagai and Oba's correction, and vertical levels that of Gake et al., both in our own code, with the film's dielectric constants from perturbation theory in r²SCAN, at Γ in one to three of its cells.", "known_error": "In our tests, mostly on vacancies, H and main-group guests in oxides and nitrides, a site's thermodynamic level in HSE06 moved by 0.05 eV in VASP at the same structures (root mean square), by 0.2 in a cell four times as large, and by 0.2 with 60% more starts, which moved a mean of six sites by 0.1. Most hardly moved, and a few by 1 eV or more. Those starts moved HSE06's vertical levels by 0.4 eV, and formation energies in both HSE06 and r²SCAN by 0.2, apart from two sites in Si₃N₄. Where we compared them, HSE06's gaps of such cells lay from about 1.5 eV under measured ones (SiO₂ and AlN) to about 1 over (Nb₂O₅), so whether a level near an edge is in a real film's gap isn't settled.", "check_against_measurements": "In HSE06, eleven vertical levels in amorphous oxides were 0.9 eV from measured absorption, photoemission and detrapping energies (root mean square), which misses our bar of 0.6, though an absorption also has the attraction that these leave out. The error in a change was 1.2 eV, against 2.1 for predicting none. HSE06's thermodynamic levels in two silicate glasses failed against redox potentials in melts: under 80% of pairs were in order, and changes were worse than predicting none. A melt compensates each charge and these cells don't, and the errors follow the defect's charge, by about 1 eV for each unit.", "warnings": ["Where a relaxed state has an unpaired hole on the film's anions, its spin was only tried parallel to the 4f shell's."], "definitions": "A level is the Fermi level at which two relaxed charges are equal in energy, whatever barrier lies between them. A vertical level keeps the atoms of its first charge, and has no attraction between electron and hole. Each method's edges are its own highest filled and lowest empty levels of the same cell with nothing added. They can be tail states, and they and the film's own traps can lie on the miscoordinated atoms that a fast quench leaves. U is the level at which a charge gains an electron less that at which it loses one. It is given only at sites where every carrier is on or beside the defect, and the spin on the Gd changes in both steps with no bond between anions made or broken, so its mean needn't be the difference of the mean levels. A carrier counts as spread if under about half of it lies in a sphere of 15 atoms' volume. So small a cell can't hold a shallow, hydrogen-like state. A state with no unpaired electron is spin-restricted. Each method has its own state of each charge, which is the lowest that it found, except that one with a spread carrier has to be 0.7 eV lower to count, and one with a carrier trapped elsewhere 0.5 eV. Charges that weren't tried can be lower, as the film itself can trap further carriers. A bond is any contact within 0.45 Å of the covalent radii's sum that no third atom bridges at over 80°. Formation energies have the Fermi level at the method's own valence edge, and exchange atoms with hcp Gd and hcp Hf. They leave out what the glass itself gained, where undoing the defect shows a gain. If the Gd held all the change, its formal valence would be the charge plus 4. An atom's spin or share is that in its Voronoi cell.", "charges_tried": ["0", "−1"], "site": "3 of 6", "place_angstrom": [6.88, 6.23, 3.73], "bonds_of_the_Hf_that_was_there_in_r2scan": "O at 1.97, O at 2.02, O at 2.02, O at 2.17, O at 2.19, O at 2.31, O at 2.38 Å", "the_host_cells_atoms_by_number_of_bonds_in_r2scan": {"Hf": {"5": 3, "6": 9, "7": 6}, "O": {"2": 35, "3": 35, "4": 2}, "Si": {"4": 18}}, "structure_before_relaxing_made_from_the_r2scan_host": {"lattice_angstrom": [[11.518, -0.113, 0.34], [-0.113, 11.461, 0.199], [0.34, 0.199, 11.289]], "positions_angstrom": {"Hf1": [7.66, 9.2, 2.18], "Hf2": [9.66, 10.24, 7.6], "Hf3": [7.88, 3.55, 4.8], "Hf4": [10.28, 5.76, 9.98], "Hf5": [1.87, 8.16, 2.47], "Hf6": [10.61, 1.58, 5.61], "Hf7": [9.3, 8.92, 10.45], "Hf8": [7.27, 6.75, 11.38], "Hf9": [7.3, 0.22, 5.04], "Hf10": [2.53, 3.62, 5.85], "Hf11": [1.2, 1.51, 1.29], "Hf12": [2.42, 6.29, 8.42], "Hf13": [11.29, 7.45, 7.28], "Hf14": [5.84, 5.38, 6.86], "Hf15": [1.48, 0.86, 7.5], "Hf16": [9.59, 0.59, 2.69], "Hf17": [4.98, 1.98, 6.75], "O18": [6.54, 9.59, 6.0], "O19": [5.34, 0.03, 6.17], "O20": [5.98, 5.49, 8.83], "O21": [7.21, 1.67, 10.68], "O22": [5.86, 9.75, 2.57], "O23": [10.62, 7.07, 11.47], "O24": [10.53, 7.1, 2.91], "O25": [0.44, 6.56, 8.76], "O26": [6.72, 6.99, 5.91], "O27": [11.37, 9.42, 6.47], "O28": [9.76, 3.47, 5.84], "O29": [6.53, 2.09, 5.36], "O30": [7.47, 4.14, 2.76], "O31": [2.27, 10.68, 8.38], "O32": [4.5, 3.94, 6.6], "O33": [4.78, 9.69, 8.24], "O34": [9.92, 5.5, 7.9], "O35": [4.1, 11.14, 3.84], "O36": [10.92, 6.75, 5.5], "O37": [9.6, 9.0, 1.24], "O38": [0.94, 3.48, 1.36], "O39": [8.79, 10.44, 9.35], "O40": [4.07, 6.64, 6.83], "O41": [8.59, 7.06, 9.86], "O42": [3.47, 5.2, 9.66], "O43": [3.64, 10.18, 10.57], "O44": [4.86, 0.98, 9.79], "O45": [3.94, 9.11, 5.83], "O46": [4.98, 6.28, 3.23], "O47": [0.95, 9.36, 3.75], "O48": [2.9, 8.11, 9.14], "O49": [2.88, 7.24, 4.4], "O50": [5.47, 6.03, 11.29], "O51": [6.28, 4.71, 4.91], "O52": [9.72, 2.86, 8.24], "O53": [4.51, 0.02, 1.01], "O54": [0.67, 8.42, 0.95], "O55": [7.76, 8.18, 4.07], "O56": [0.88, 2.35, 5.79], "O57": [3.36, 9.27, 2.07], "O58": [7.47, 6.99, 1.95], "O59": [11.11, 0.34, 1.5], "O60": [1.78, 7.71, 6.72], "O61": [3.01, 4.6, 4.2], "O62": [3.63, 1.87, 4.95], "O63": [3.06, 2.02, 7.4], "O64": [8.87, 5.54, 4.36], "O65": [5.37, 3.51, 10.48], "O66": [1.83, 4.95, 7.04], "O67": [8.08, 4.77, 0.2], "O68": [8.18, 10.69, 3.71], "O69": [2.5, 6.3, 2.16], "O70": [0.56, 1.94, 8.87], "O71": [9.82, 1.42, 10.4], "O72": [8.67, 0.18, 6.36], "O73": [10.49, 8.63, 8.75], "O74": [10.81, 3.91, 10.33], "O75": [2.63, 1.03, 11.13], "O76": [8.84, 8.62, 6.59], "O77": [10.95, 2.26, 3.45], "O78": [10.83, 11.32, 4.65], "O79": [7.52, 8.84, 11.43], "O80": [8.19, 11.25, 1.25], "O81": [11.07, 0.33, 7.19], "O82": [8.67, 1.66, 4.22], "O83": [1.79, 11.28, 5.4], "O84": [9.98, 4.26, 1.9], "O85": [8.54, 2.22, 1.32], "O86": [6.26, 2.34, 8.23], "O87": [11.47, 4.84, 3.86], "O88": [7.74, 4.32, 6.9], "O89": [2.12, 1.01, 2.9], "Si90": [3.19, 7.68, 5.93], "Si91": [7.57, 8.34, 5.68], "Si92": [10.4, 6.05, 4.17], "Si93": [11.27, 3.71, 2.73], "Si94": [9.3, 4.13, 7.3], "Si95": [10.69, 7.78, 1.45], "Si96": [8.47, 3.89, 1.51], "Si97": [5.95, 2.17, 9.79], "Si98": [3.33, 9.64, 9.08], "Si99": [4.42, 10.41, 2.42], "Si100": [5.05, 9.92, 6.68], "Si101": [5.02, 5.05, 10.07], "Si102": [3.41, 5.94, 3.43], "Si103": [0.46, 10.37, 4.87], "Si104": [4.0, 0.22, 10.91], "Si105": [8.57, 1.3, 11.39], "Si106": [2.99, 0.63, 4.18], "Si107": [10.66, 2.5, 9.55], "Gd108": [6.88, 6.23, 3.73]}}, "gap_in_hse06_ev": 6.04, "gap_in_r2scan_ev": 4.88, "levels": [{"charges": "0/−1", "above_valence_edge_in_hse06_ev": 1.16, "below_conduction_edge_in_hse06_ev": 4.88, "above_valence_edge_in_r2scan_ev": 0.51, "notes_on_hse06": ["Here the spin changes on the atoms beside the Gd, and hardly on the Gd itself."]}], "vertical_levels": [{"from_charge": "0", "to_charge": "−1", "above_valence_edge_in_hse06_ev": 2.73, "below_conduction_edge_in_hse06_ev": 3.31}, {"from_charge": "−1", "to_charge": "0", "above_valence_edge_in_hse06_ev": 0.12, "below_conduction_edge_in_hse06_ev": 5.91}], "states_in_hse06": [{"charge": "0", "unpaired_electrons": 8, "carriers": "on or beside the defect", "lowest_of_the_charges_tried_at_fermi_levels": "below 1.16 eV", "formation_energy_in_r2scan_ev": 3.17, "bonds_of_the_added_Gd": "O at 2.14, O at 2.15, O at 2.29, O at 2.32, O at 2.38, O at 2.46, O at 2.54 Å", "atoms_with_most_spin": [{"atom": "Gd108", "spin": 6.96}, {"atom": "O46", "spin": 0.82, "from_the_added_atom_angstrom": 2.4, "bonds": "Si at 1.66, Gd at 2.38 Å"}], "other_minima": [{"uncorrected_energy_over_this_in_hse06_ev": 0.06, "unpaired_electrons": 8, "carriers": "some trapped elsewhere in the film"}], "unpaired_electrons_tried_in_either_method": [8], "starts": {"HSE06": 3, "r²SCAN": 9}, "largest_force_ev_per_angstrom": 0.034, "relaxed_positions_of_atoms_that_moved_over_0.15_angstrom": {"Hf10": [2.46, 3.54, 6.02], "O46": [4.65, 5.51, 2.93], "O49": [3.09, 7.12, 4.39], "O58": [7.48, 7.12, 1.83], "O61": [2.65, 4.46, 4.27], "O69": [2.25, 6.26, 2.21], "Si102": [3.08, 5.72, 3.45]}}, {"charge": "−1", "unpaired_electrons": 7, "carriers": "on or beside the defect", "lowest_of_the_charges_tried_at_fermi_levels": "above 1.16 eV", "formation_energy_in_r2scan_ev": 3.68, "correction_included_in_hse06_ev": 0.19, "bonds_of_the_added_Gd": "O at 2.12, O at 2.16, O at 2.17, O at 2.36, O at 2.45, O at 2.50, O at 2.54 Å", "atoms_with_most_spin": [{"atom": "Gd108", "spin": 6.97}], "unpaired_electrons_tried_in_either_method": [7], "starts": {"HSE06": 1, "r²SCAN": 10}, "largest_force_ev_per_angstrom": 0.013, "relaxed_positions_of_atoms_that_moved_over_0.15_angstrom": {"O46": [4.67, 5.94, 2.97], "O58": [7.53, 7.1, 1.84], "O61": [2.72, 4.54, 4.24], "O69": [2.14, 6.25, 2.23], "Si102": [3.16, 5.81, 3.39], "Gd108": [6.66, 6.25, 3.64]}}]}